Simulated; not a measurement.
{"formula": "B6O", "space_group": "R-3m", "property": "the elastic constants, and the bulk, shear and Young's moduli", "method": {"name": "small strains, starting from the crystal as relaxed in AM05", "program": "VASP 6.6.1", "run_in": "AM05", "as_run": ["VASP strained the relaxed crystal, in AM05."], "in_general": "The cell is strained slightly along each independent direction, its atoms are relaxed, and the elastic constants are read from the stresses, in the ground state's own method and magnetic order. The moduli are Hill's means for a dense polycrystal at 0 K. They say how a perfect crystal gives at first, and nothing of when it yields or breaks. Our DFT code, VASP or ABINIT gives the forces and stresses, and our own scripts fit the constants to them. Outside our DFT code they also relax the atoms, and they correct VASP's stress for its cutoff."}, "notes": ["VASP strained the relaxed crystal, in AM05."], "structure": {"cell": {"a": 5.367, "c": 12.261}, "sites": [["B", "18h", 0.1103, 0.8897, 0.3876], ["B", "18h", 0.158, 0.842, 0.1405], ["O", "6c", 0, 0, 0.1219]], "relaxed_in": "AM05", "starting_structure": "a measured one from the Crystallography Open Database"}, "values": {"bulk_modulus_in_GPa": 232, "shear_modulus_in_GPa": 208, "Young's_modulus_in_GPa": 481}, "notes_on_the_results": {"notes": ["Elastic constants in GPa (atoms relaxed under strains of about 1%, x along a and y in the plane of a and b): C₁₁ = 593, C₁₂ = 131, C₁₃ = 52.4, C₃₃ = 464, C₄₄ = 178, C₁₄ = 23.9.", "A polycrystal, by Hill's mean: bulk modulus 232 GPa, shear modulus 208 GPa, Young's modulus 481 GPa, Poisson's ratio 0.16."]}, "run_times": {"this_calculation": ["The learned potential PET-OMat, finite-difference Hessian to precondition DFT's relaxation, 4 runs (14 atoms): 8 to 9 s each on 4 vCPUs (Intel Xeon), summing to 35 s.", "VASP, AM05 relaxation in a fixed cell for the elastic constants, 4 runs (14 atoms, 6×6×6 k-mesh, 3 steps): 65 s to 2.2 min each on 16 vCPUs, summing to 6.4 min.", "Together these used 1.8 vCPU-hours."]}}